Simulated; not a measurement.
{"formula": "Li3Mg2MoO6", "space_group": "C2/m", "property": "refractive index and optical absorption", "method": {"name": "r²SCAN+U by independent particles, moved to HSE06's gap, without excitons, local fields, phonons or spin–orbit coupling", "program": "dft", "known_error": "We have no test on magnets, and in our tests on 54 other crystals with direct gaps over 1.2 eV, it missed the refractive index measured below the gap by 3% on average."}, "notes": ["In a magnet one shift for all transitions is crude, and those within an ion's own shell, which colour many such crystals, are missing.", "The onsets share the error of HSE06's gap. In our one test on a magnet of a 4d or 5d metal HSE06's gap was about 2 eV wider than the measured one, and in 44 magnetic insulators of 3d metals it missed by 0.7 eV on average.", "The remaining notes are on the crystal's structure and ground state.", "The gap in r²SCAN+U may be too narrow, but a U on Mo or W can also open a gap in a crystal that is really a metal.", "r²SCAN+U can choose the wrong magnetic order, or give one to a crystal that really has none.", "A U can give moments to a compound with one d electron that really has none, as it does the metal SrVO₃, and VO₂, whose ions really pair."], "caution": "Some of these results are doubtful; see the notes after them.", "values": {"refractive_index_at_long_wavelengths": 2.03, "electronic_permittivity": 4.13, "refractive_index_at_589_nm": 2.22, "refractive_index_at_589_nm_by_polarisation": {"at 29° from c": 2.02, "along b": 2.31, "at 10° from a": 2.36}, "birefringence_at_long_wavelengths": 0.157, "birefringence_at_589_nm": 0.336, "abbe_number": null, "onset_of_direct_absorption_at_1_per_μm_eV": 2.03, "onset_above_band_gap_eV": 0.06, "onset_of_direct_absorption_at_10_per_μm_eV": 3.99, "direct_absorption_at_589_nm_per_μm": 5.7, "efficiency_of_an_ideal_solar_cell_0.5_μm_thick_by_direct_absorption_percent": 11.6}, "structure": {"cell": {"a": 5.121, "b": 9.021, "c": 5.085, "beta": 108.82}, "sites": [["Li", "2a", 0, 0, 0], ["Li", "4g", 0, 0.3205, 0], ["Mg", "4h", 0, 0.1703, 0.5], ["Mo", "2d", 0, 0.5, 0.5], ["O", "4i", 0.2595, 0, 0.72], ["O", "8j", 0.2374, 0.3384, 0.7341]], "relaxed_in": "r²SCAN+U (U = 2.7 eV on Mo)", "starting_structure": "a calculated one from the Alexandria database"}, "ground_state": {"method": "r²SCAN+U", "program": "dft", "energy_above_hull_meV_per_atom": 30, "magnetic_order": "antiferromagnetic"}, "notes_on_the_results": {"notes": ["Every transition is moved up by 0.44 eV, which makes the least direct gap 2.03 eV, as in HSE06. The band gap in HSE06 is 1.96 eV, and without phonons nothing is absorbed between the two.", "The transition across r²SCAN+U's least direct gap is weak: its Kane energy 2|p|²/m is 0.08 eV, as a mean over polarisations. The first transition at that point whose mean Kane energy is 1 eV or more lies 2.88 eV higher.", "Some polarisation reaches 1 per μm at 2.03 eV, but from 2.43 to 3.45 eV none does, and only at 3.83 eV do they all. The first polarisation lies along b and the last at 33° from a, 90° apart. In between, the strongest absorption falls back to 0.00 per μm, at 3.18 eV.", "Up to 9 eV, the mean ε₂, smoothed by 0.1 eV, has peaks of 1.0 at 2.2 eV, 4.1 at 4.9 eV, 4.2 at 5.5 eV and 5.7 at 8.2 eV.", "Light of 589 nm lies above the direct gap, so the index there is the real part of a complex one, which we haven't tested and which can change fast with the wavelength. The mean index doesn't rise from 656 nm to 486, where it is 2.17 and 2.04, so it has no Abbe number.", "Sunlight (AM1.5G) offers 15.4 mA/cm² above the band gap of 1.96 eV, of which a film 500 nm thick on a mirror, with no reflection at its front, absorbs 7.6 by direct transitions. With only the radiative loss of a perfect absorber with that gap, a film's efficiency would be 11.6%.", "A weaker band lies below the main absorption, and the onset at 1 per μm may be either's.", "HSE06 can hold up moments and open a false gap in a compound of a 4d or 5d metal that is really a metal, as many ruthenates and molybdates are."]}, "run_times": {"this_property": ["HSE06 single point with band energies, 2 runs (24 atoms, 32 k-points, bands at 3 k-points, spin-polarised): 57 to 81 s each on 16 vCPUs (Intel Xeon).", "PBEsol+U single point, 2 runs (24 atoms, 12 k-points, spin-polarised): 4 to 11 s each on 4 vCPUs.", "PBEsol+U search for the lowest filling of the orbitals (24 atoms, 12 k-points, spin-polarised, light settings): 20 s on 4 vCPUs (AMD EPYC).", "r²SCAN+U single point with independent-particle optics (24 atoms, 192 k-points, 146 bands, k·p interpolation between the k-points, spin-polarised): 55 s on 16 vCPUs (Intel Xeon).", "r²SCAN+U single point with independent-particle optics (24 atoms, 192 k-points, 1 k-point for the optics, 42 empty bands, spin-polarised): 37 s on 16 vCPUs (Intel Xeon).", "Together these used 64 vCPU-minutes."]}}